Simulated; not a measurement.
{"formula": "Hg2SO4", "space_group": "P2/c", "property": "refractive index and optical absorption", "method": {"name": "r²SCAN+rVV10 by independent particles, moved to HSE06's gap, without excitons, local fields, phonons or spin–orbit coupling", "program": "dft", "known_error": "In our tests on 54 crystals with direct gaps over 1.2 eV, it missed the refractive index measured below the gap by 3% on average, while Abbe numbers were about a quarter too high, and absorption near the edge was often only half the measured."}, "notes": ["Local fields would lower the index and the absorption most for light polarised perpendicular to its chains. If p, d or f levels of Hg form a band edge, spin–orbit coupling mixes them, which can brighten a weak or forbidden transition, though not one that parity forbids, and can shrink the spread between polarisations.", "The onsets share the error of HSE06's gap. In our tests on 150 semiconductors to which it gave 1 to 4 eV, HSE06 missed the measured gap by 0.3 eV on average, and was up to about 1 eV too narrow in ionic ones.", "Coordinates of k are in the reciprocal axes of the conventional cell.", "The remaining notes are on the crystal's structure and ground state.", "The gap in r²SCAN+rVV10 is typically 20 to 30% too narrow, by our tests."], "values": {"refractive_index_at_long_wavelengths": 1.97, "electronic_permittivity": 3.87, "refractive_index_at_589_nm": 2.03, "refractive_index_at_589_nm_by_polarisation": {"at 16° from c": 1.9, "along b": 1.91, "at 13° from a": 2.26}, "birefringence_at_long_wavelengths": 0.308, "birefringence_at_589_nm": 0.363, "abbe_number": 22, "onset_of_direct_absorption_at_1_per_μm_eV": 4.18, "onset_above_band_gap_eV": 1.06, "onset_of_direct_absorption_at_10_per_μm_eV": 4.44, "direct_absorption_at_589_nm_per_μm": 0, "efficiency_of_an_ideal_solar_cell_0.5_μm_thick_by_direct_absorption_percent": 0.0}, "measured": ["Measured: refractive index 2.21 (at 589 nm, greatest principal value).", "Measured: refractive index 1.796 (at 589 nm, least principal value)."], "structure": {"cell": {"a": 6.309, "b": 4.366, "c": 8.332, "beta": 92.38}, "sites": [["Hg", "4g", 0.3089, 0.061, 0.0267], ["S", "2e", 0, 0.4402, 0.25], ["O", "4g", 0.0025, 0.2343, 0.1043], ["O", "4g", 0.1961, 0.3811, 0.7595]], "relaxed_in": "r²SCAN+rVV10", "starting_structure": "a measured one from the Crystallography Open Database"}, "ground_state": {"method": "r²SCAN+rVV10", "program": "dft", "energy_above_hull_meV_per_atom": 0, "magnetic_order": "none"}, "notes_on_the_results": {"notes": ["Every transition is moved up by 0.87 eV, which makes the least direct gap 4.03 eV, as in HSE06. The band gap in HSE06 is 3.12 eV, and without phonons nothing is absorbed between the two.", "The transition across r²SCAN+rVV10's least direct gap, at a point near k = (0.5, 0.08, −0.02), is forbidden or nearly so: its Kane energy 2|p|²/m is under 0.01 eV. The first transition at that point whose mean Kane energy is 1 eV or more lies 0.31 eV higher.", "Some polarisation reaches 1 per μm at 4.16 eV, and at 4.53 eV all of them do, a spread of 0.36 eV. The first polarisation lies at 21° from a and the last along b, 90° apart.", "Up to 11 eV, the mean ε₂, smoothed, has peaks of 4.8 at 5.5 eV and 4.3 at 6.3 eV.", "Sunlight (AM1.5G) offers 1.3 mA/cm² above the band gap of 3.12 eV, of which a film 500 nm thick on a mirror, with no reflection at its front, absorbs 0.0 by direct transitions. With only the radiative loss of a perfect absorber with that gap, a film's efficiency would be 0.0%. With so indirect a gap a real film also absorbs with a phonon's help, as silicon does, and could be far more efficient."]}, "run_times": {"this_property": ["HSE06 single point with band energies (14 atoms, 48 k-points, bands at 1 k-point): 25 s on 16 vCPUs (AMD EPYC).", "r²SCAN+rVV10 single point with independent-particle optics, 2 runs (14 atoms, 80 k-points): 19 s (1 k-point for the optics, 24 empty bands) and 5.1 min (48 empty bands) on 4 vCPUs (AMD EPYC).", "Together these used 28 vCPU-minutes."]}}